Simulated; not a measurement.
{"formula": "Sr3CuIrO6", "space_group": "C2/c", "property": "altermagnetism and spin splitting", "method": {"name": "r²SCAN", "program": "dft", "known_error": "Its classing of a given order agreed with a second analysis for all 137 antiferromagnets in our tests, and r²SCAN overstated the largest splitting by 40% in the one metal that we set against photoemission (Yang et al., arXiv:2405.12575)."}, "notes": ["These values belong to the calculated collinear order, which may well not be the real one, and another order would have others.", "In the calculated order, spins are opposed in half of the Cu–Ir pairs at 2.90 Å. The real crystal's pattern can be another.", "A mean splitting is over a k-mesh with points where symmetry allows no splitting, which in our tests made it typically 5% too low, and can hide most of a small one.", "The remaining notes are on the crystal's structure and ground state.", "The ground state's two gaps alone don't show whether spin–orbit coupling has inverted the bands.", "The magnetic orders were compared without spin–orbit coupling, which is strong on Ir, and can change which is lowest.", "r²SCAN can choose the wrong magnetic order, or give one to a crystal that really has none."], "caution": "The crystal's structure or ground state is in some doubt; see the notes after the results.", "values": {"is_altermagnet": true, "largest_spin_moment_within_a_sphere_μB": 0.59, "wave_type": "d", "mean_splitting_in_the_top_1_eV_of_filled_states_eV": 0.024, "mean_splitting_in_the_bottom_1_eV_of_empty_states_eV": 0.016, "largest_splitting_in_those_filled_states_eV": 0.104, "is_clearly_below_other_sorts_of_order": false, "best_other_order_less_best_altermagnet_meV_per_magnetic_atom": -0.1}, "structure": {"cell": {"a": 9.298, "b": 9.752, "c": 6.696, "beta": 91.3}, "sites": [["Sr", "4e", 0, 0.1034, 0.25], ["Sr", "8f", 0.1858, 0.4239, 0.3762], ["Cu", "4e", 0, 0.6874, 0.25], ["Ir", "4c", 0.25, 0.25, 0], ["O", "8f", 0.057, 0.3412, 0.0351], ["O", "8f", 0.1463, 0.0758, 0.9297], ["O", "8f", 0.2111, 0.3179, 0.7159]], "relaxed_in": "r²SCAN", "starting_structure": "a measured one from the Crystallography Open Database"}, "ground_state": {"method": "r²SCAN", "program": "dft", "energy_above_hull_meV_per_atom": 0, "magnetic_order": "antiferromagnetic"}, "notes_on_the_results": {"notes": ["It is an altermagnet, of d-wave type. No translation or inversion takes one spin's atoms to the other's, but a glide reflection does. So the two spins' bands are split, with a sign that changes across two surfaces through Γ. Of the orders that were searched, the best that isn't an altermagnet lies within 1 meV per magnetic atom of it, which is too close to rank. That compares the best order of each sort on the structure and k-points of the search's rougher runs, and so leaves out what each gains by relaxing. Some planes of its magnetic atoms lie 4.2 Å apart, and with the spins reversed in every other period across those it would be no altermagnet. With no atom moved, that order lies within 1 meV per magnetic atom of it, which is too close to rank. The energy that is given for the best other order counts that one too.", "The splittings leave out spin–orbit coupling, and are between each band and the same band of the other spin at its k-point. The largest splitting found in the top 1 eV of the filled states is 0.10 eV, between −0.45 and −0.34 eV from the valence top, at a point near k = (0.33, 0.67, −0.5). Bands are paired in order of energy, which understates a splitting where they cross. Here k is in the reciprocal axes of the conventional cell. Spin–orbit coupling can quench or turn the moments of Ir, so the real order is unsure.", "The remaining notes are on the crystal's structure and ground state.", "Without a U, the gap in r²SCAN of a compound with moments on an open d shell can be several times too narrow."]}, "run_times": {"this_property": ["r²SCAN single point, 2 runs (spin-polarised): 51 s (22 atoms, 96 k-points) and 2.2 min (44 atoms, 48 k-points) on 16 vCPUs (AMD EPYC)."]}}